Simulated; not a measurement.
{"formula": "NiCl6F2", "space_group": "C2/m", "property": "orbital make-up of the electronic states", "method": {"name": "r²SCAN+U+rVV10 (U = 2.4 eV on Ni), with Löwdin's projections of the states", "program": "our DFT code", "known_error": "In our tests on eleven compounds of Cr to Ni, VASP's U, which acts on other orbitals than our DFT code's, gave the d states 1 to 9 points more of the valence edge, in one made the lowest empty state another band's, and moved the d states' centre up by up to 0.4 eV and the anion's p down by up to 0.6 in the five where those were compared, while another choice of orbitals often changes a share by 10 to 60% of itself."}, "notes": ["Our DFT code projects the states on free atoms' orbitals, made orthogonal by Löwdin's method, and our own script averages over energy, so counts and shares are approximate.", "A shell's centre is the mean energy of the middle 80% of its filled states, over all its element's atoms, and its marks are the means around their 10% and 90% points. Its count includes its share of the bonds, so a formally empty shell has one too.", "What a shell has below the lowest energy that is counted, as in the 2s bands of N, O and F, is left out, so its count can be short.", "Energies are from the Fermi level, and states are counted down to −12 eV. A shell may have gaps between its marks, so its centre is a mean and needn't be a level. Weight in a distant band can pull a mark far out, and the centre too.", "The U lowers the filled states of the shell that it acts on and raises the empty ones, so these figures depend on its size.", "Densities of states are of both spins, and are converged to about 5%, except beside narrow peaks and in dips. Those at the Fermi level are averaged over about 0.1 eV, so beside a steep edge they take in its tail.", "The rest of the states lies in shells that aren't named, such as most elements' outer s, or in no orbital, as between the atoms. Most metals' empty p shells aren't projected on, so their neighbours' counts and shares take in part of that weight.", "The remaining notes are on the crystal's structure and ground state.", "r²SCAN+U+rVV10 can choose the wrong magnetic order, or give one to a crystal that really has none."], "caution": "The crystal's structure or ground state is in some doubt; see the notes after the results.", "values": {"filled_shells": {"Ni 3d": {"electrons_per_atom": 8.1, "centre_eV": -2.51, "lower_mark_eV": -5.0, "upper_mark_eV": -0.7}, "Cl 3p": {"electrons_per_atom": 4.9, "centre_eV": -2.82, "lower_mark_eV": -5.9, "upper_mark_eV": -0.8}, "F 2p": {"electrons_per_atom": 5.7, "centre_eV": -2.98, "lower_mark_eV": -4.9, "upper_mark_eV": -0.9}}, "states_at_the_fermi_level_per_eV_per_atom": 0.29, "mean_states_per_eV_per_atom_in_ranges_from_the_fermi_level": {"−1.5 to 0 eV": 0.98, "−0.3 to 0 eV": 0.36, "0 to 0.3 eV": 0.34, "0 to 1.5 eV": 0.15}, "shares_at_the_fermi_level_percent": {"Cl 3p": 71, "F 2p": 17, "Ni 3d": 12, "the rest": 1}, "states_at_the_fermi_level_per_eV_per_atom_of_its_element": {"Ni 3d": 0.31, "Cl 3p": 0.31, "F 2p": 0.22}}, "structure": {"cell": {"a": 16.26, "b": 2.95, "c": 7.691, "beta": 99.28}, "sites": [["Ni", "2a", 0, 0, 0], ["Cl", "4i", 0.1483, 0, 0.4213], ["Cl", "4i", 0.15, 0, 0.6823], ["Cl", "4i", 0.1527, 0, 0.0535], ["F", "4i", 0.4997, 0, 0.1636]], "relaxed_in": "r²SCAN+U+rVV10 (U = 2.4 eV on Ni)", "starting_structure": "a calculated one from the Alexandria database"}, "ground_state": {"method": "r²SCAN+U+rVV10", "program": "our DFT code", "energy_above_hull_meV_per_atom": 159, "magnetic_order": "ferromagnetic", "kind_of_order_is_decided_in_this_method": false}, "notes_on_the_results": {"notes": ["Within 1.5 eV of the Fermi level the density of states, per eV and atom and averaged over about 0.1 eV, is highest (1.58) at −1.15 eV. It stays above half of that from −2.78 to −0.63 eV, which reaches beyond those 1.5 eV. Within 1.5 eV of the Fermi level it is lowest (0.000) at +1.35 eV.", "The remaining notes are on the crystal's structure and ground state.", "The crystal's relaxation began in space group P-1 with 9 atoms in the primitive cell, and ended within 0.03 Å of the higher symmetry of space group C2/m.", "Started from a learned potential's guess instead, DFT relaxes the crystal into another form, with space group P-1 and 21.42 Å³ per atom, which is 15 meV per atom lower, and which the energy above the hull doesn't count.", "The magnetic order is undecided, since the lowest states are too close to rank with confidence.", "The electrons with a U may settle in several states, and this is the lowest that a search found in this cell.", "The crystal comes out as a metal with its U, which suits insulators: a U favours moments, and an order of charges or orbitals that would open a gap can be missed."]}, "run_times": {"this_property": ["Our DFT code, r²SCAN+U+rVV10 single point with density of states (9 atoms, 300 k-points, 1,656-point k-mesh for the density of states, spin-polarised): 3.0 min on 16 vCPUs (Intel Xeon)."]}}